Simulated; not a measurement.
{"material": "amorphous SiO₂/largely crystalline HfO₂ with an oxide layer of Sc", "family": "dipole layers between amorphous silica and largely crystalline hafnia", "design": {"dopant": "Sc", "codopant": null, "share": 50}, "added_cations_1e14_per_cm2": {"Sc": 7.26}, "method": "Learned potentials made this structure. NEP89 quenched the two films, and PET-MAD relaxed them, and then, with every mass set to 25 u, melted the middle of the stack at 5000 K, held it at 3200 K for 4.5 ps, cooled it to 1400 K in 9 ps and then to 100 K, and relaxed it. r²SCAN at 500 eV (PAW, Γ point, dipole correction) then relaxed it for up to 12 steps, towards 0.12 eV/Å. Atoms tagged 0 stayed where the potentials put them, and those tagged 2 moved as one body. The undoped stacks' and crystalline oxides' values were calculated beforehand in the DFT code, with the same PAW files. A threshold shift is the vacuum step of a blank, which is the same stack with a layer of HfO₂, less this stack's.", "check_against_measurements": "This method missed its check: for six elements, differences between mean shifts were 0.32 V off, where 0.25 was allowed and predicting no change gives 0.44. That supports a large change's direction, and not its size. The other quantities are unchecked. Measured with Sc alone, in other stacks: −0.05 V for a whole film of its oxide, with fixed charge taken out (Adachi et al., ECS Transactions 11(4), 157, 2007).", "limits": "There is no silicon channel, gate metal or fixed charge, and the layer was put at the interface by hand. The potentials have no explicit long-range electrostatics. PET-MAD's energies favour large dipoles more than r²SCAN's do, so it probably exaggerates differences between layers. The slab's free faces can set its gap. The melt's height is fixed by an assumed volume for each oxide, which the added thickness mostly repeats.", "note": "This is one small glass. Its step scatters from glass to glass by 0.6 to 1.2 V, depending on the layer, so only the mean of many is a prediction. A state's shares are as the DFT code divides it among the atoms, and another division would give other shares.", "zero_of_the_shifts": "The blank only adds HfO₂ to HfO₂, which should shift nothing, yet its vacuum step lies 0.26 ± 0.05 V from that of the stack with no layer, for an unknown cause. So the zero of these shifts is unsure by about that much, and those from the blank were mostly more negative than the measured ones. This layer's mean shift is negative from the blank and positive from the stack with no layer, so the calculation doesn't show which way it moves a threshold.", "threshold_shift_of_all_cells_V": {"mean": -0.062, "standard_error": 0.065, "cells": 127, "mean_from_the_stack_with_no_layer": 0.209}, "r2SCAN": {"vacuum_step_hafnia_less_silica_eV": -1.847, "slab_gap_eV": 4.296, "highest_filled_state_shares": {"O": 0.95, "Si": 0.01, "Hf": 0.02, "Sc": 0.01}, "lowest_empty_state_shares": {"O": 0.24, "Si": 0.01, "Hf": 0.08, "Sc": 0.67}, "threshold_shift_V": 0.239, "largest_force_left_eV_per_angstrom": 0.098, "dopants": {"Sc": {"effective_coordination_number": 4.42, "oxygen_bond_angstrom": 2.046, "share_of_its_oxygens_on_Si": 0.58, "share_of_its_oxygens_on_Hf": 0.61}}, "Si_O_Si_bridges": 39, "oxygens_on_one_Si": 18, "O_O_bonds": 0}, "structure_from_the_learned_potentials": {"cell_angstrom": [10.5, 10.5, 29.0], "elements": "O O O Si O Si O Si O O O Si Si O Si O Si O O Si O O O Si Si O O O Si Si O Si O Si O Si O Si O Si O O Si O Si O O O O Si O O O O O O O O O O Si O Si O Si O O O O O Si O Hf Hf O Hf O O O O O O Hf O Hf Hf O Hf O Hf O O O O O Hf Hf Hf O O Hf O Hf O O O O Hf Hf O O O Hf O O O Hf O O Hf O O O Hf O O O O O O Hf O Hf O O O Hf O O Hf O O Hf O O O O Sc O O Sc O O Sc Sc O Sc O O Sc Sc O O Sc", "tags": "11101001101000111110100100000011100101010110010010110101001111001000111022211212212212111122111211121212112121212212112221222121211121221212122111111111111111111111", "positions_angstrom": [[2.603, 5.846, 10.129], [7.956, 1.822, 12.664], [4.818, 0.236, 10.071], [3.048, 6.274, 8.656], [5.763, 5.961, 10.201], [3.704, 4.766, 6.19], [3.866, 1.414, 7.701], [5.454, 9.583, 11.064], [1.196, 8.792, 12.393], [5.513, 8.206, 5.576], [8.218, 5.732, 12.712], [8.765, 9.824, 6.508], [5.03, 0.634, 8.518], [2.208, 0.648, 5.752], [10.368, 6.891, 15.212], [6.621, 10.196, 12.022], [5.643, 7.229, 9.232], [9.053, 8.114, 11.981], [8.378, 1.295, 10.045], [8.962, 6.721, 6.7], [4.501, 2.857, 18.327], [8.94, 5.704, 7.979], [10.147, 10.12, 5.664], [1.939, 4.989, 11.296], [7.987, 1.631, 8.495], [7.657, 6.452, 5.729], [0.04, 3.918, 9.136], [5.44, 9.821, 7.626], [5.764, 9.775, 6.019], [8.961, 4.293, 8.776], [9.82, 6.652, 16.721], [6.905, 0.681, 13.284], [0.592, 1.408, 9.306], [3.611, 1.467, 6.1], [2.461, 5.691, 5.587], [5.884, 7.082, 14.802], [8.666, 0.412, 7.698], [9.013, 1.39, 11.502], [1.766, 6.825, 7.834], [0.998, 10.309, 9.31], [6.324, 6.992, 7.773], [8.122, 4.302, 10.163], [5.17, 2.986, 13.977], [6.371, 1.542, 8.568], [6.106, 6.777, 6.168], [0.215, 5.574, 14.352], [8.414, 3.063, 7.846], [5.112, 5.533, 5.764], [2.237, 10.352, 10.322], [1.471, 6.856, 6.225], [6.176, 8.494, 10.112], [10.436, 9.263, 10.006], [4.819, 0.511, 5.424], [5.679, 3.931, 12.806], [8.879, 8.308, 7.104], [5.511, 1.432, 13.597], [3.632, 4.993, 7.811], [3.628, 3.132, 5.778], [2.671, 5.321, 12.718], [10.066, 2.636, 11.379], [10.279, 9.112, 11.617], [4.21, 9.102, 11.995], [1.202, 9.896, 6.17], [1.726, 8.403, 5.691], [8.262, 7.3, 13.13], [1.096, 9.805, 7.775], [4.09, 7.516, 8.854], [7.354, 10.024, 5.692], [9.824, 0.119, 12.077], [2.001, 3.374, 10.802], [0.637, 2.807, 10.11], [10.402, 6.494, 5.958], [4.141, 9.423, 23.142], [9.398, 9.418, 23.154], [5.288, 0.67, 23.576], [3.134, 9.301, 19.434], [2.151, 4.069, 19.829], [0.361, 2.418, 21.758], [9.49, 4.522, 19.055], [5.613, 5.922, 21.757], [5.284, 4.173, 23.571], [4.196, 7.636, 19.791], [4.137, 5.919, 23.142], [8.144, 2.418, 21.571], [5.777, 1.097, 18.21], [1.479, 0.67, 22.04], [7.157, 4.163, 20.02], [0.413, 7.766, 18.072], [8.947, 4.143, 16.105], [8.15, 5.92, 19.502], [0.364, 9.42, 21.759], [8.139, 5.922, 21.571], [4.248, 0.548, 19.51], [1.345, 5.994, 18.059], [1.955, 3.97, 16.291], [1.474, 7.669, 22.036], [7.106, 4.352, 16.502], [2.966, 2.222, 19.433], [6.873, 7.752, 19.778], [2.848, 0.675, 23.515], [0.404, 0.612, 18.215], [0.041, 7.664, 23.569], [2.855, 5.965, 19.364], [5.283, 7.67, 23.573], [5.66, 3.234, 15.537], [6.952, 0.729, 19.929], [8.102, 0.67, 23.533], [5.48, 7.413, 18.15], [4.138, 2.419, 23.144], [4.279, 5.863, 17.989], [2.886, 5.916, 21.553], [9.451, 0.644, 19.632], [1.475, 4.168, 22.037], [2.892, 9.431, 21.554], [9.584, 9.564, 17.494], [5.619, 9.423, 21.763], [8.518, 2.631, 19.4], [4.643, 0.91, 16.507], [2.844, 4.171, 23.51], [9.396, 2.416, 23.154], [0.359, 5.917, 21.754], [9.39, 7.687, 19.364], [8.098, 7.671, 23.528], [6.729, 4.171, 22.053], [0.04, 4.167, 23.572], [2.25, 1.501, 17.52], [2.891, 2.418, 21.553], [10.15, 2.414, 17.953], [2.844, 7.672, 23.505], [1.638, 0.628, 19.895], [8.216, 9.533, 19.384], [6.301, 7.989, 16.13], [9.393, 5.916, 23.153], [1.693, 9.412, 17.819], [8.098, 4.169, 23.527], [8.148, 9.428, 21.572], [1.922, 4.236, 14.302], [0.045, 0.667, 23.574], [1.652, 7.752, 19.858], [6.733, 0.671, 22.057], [6.983, 9.881, 17.78], [5.618, 2.42, 21.763], [6.728, 7.671, 22.054], [4.298, 7.161, 14.577], [2.872, 9.813, 14.365], [0.376, 5.295, 11.541], [6.729, 7.704, 13.504], [9.794, 4.33, 12.771], [9.086, 7.703, 14.532], [3.55, 2.968, 14.311], [3.213, 10.095, 16.319], [7.23, 2.524, 17.854], [1.238, 7.738, 15.356], [0.078, 4.351, 17.262], [6.745, 4.901, 11.433], [7.011, 5.896, 17.855], [7.883, 9.262, 16.044], [4.202, 8.954, 17.649], [7.535, 10.472, 14.588], [3.673, 2.778, 16.473], [2.678, 10.272, 12.186], [6.518, 5.647, 15.117], [0.597, 3.098, 13.661], [2.626, 7.907, 13.876]]}, "structure_after_r2SCAN": {"cell_angstrom": [10.5, 10.5, 29.0], "elements": "O O O Si O Si O Si O O O Si Si O Si O Si O O Si O O O Si Si O O O Si Si O Si O Si O Si O Si O Si O O Si O Si O O O O Si O O O O O O O O O O Si O Si O Si O O O O O Si O Hf Hf O Hf O O O O O O Hf O Hf Hf O Hf O Hf O O O O O Hf Hf Hf O O Hf O Hf O O O O Hf Hf O O O Hf O O O Hf O O Hf O O O Hf O O O O O O Hf O Hf O O O Hf O O Hf O O Hf O O O O Sc O O Sc O O Sc Sc O Sc O O Sc Sc O O Sc", "tags": "11101001101000111110100100000011100101010110010010110101001111001000111022211212212212111122111211121212112121212212112221222121211121221212122111111111111111111111", "positions_angstrom": [[2.538, 5.896, 10.125], [7.998, 1.796, 12.638], [4.837, 0.221, 10.068], [3.048, 6.274, 8.656], [5.72, 5.953, 10.171], [3.704, 4.766, 6.19], [3.866, 1.414, 7.701], [5.529, 9.547, 10.994], [1.173, 8.634, 12.313], [5.513, 8.206, 5.576], [8.181, 5.648, 12.64], [8.765, 9.824, 6.508], [5.03, 0.634, 8.518], [2.208, 0.648, 5.752], [10.261, 6.762, 15.139], [6.745, 10.14, 11.903], [5.642, 7.226, 9.21], [9.029, 8.05, 11.884], [8.406, 1.278, 10.031], [8.962, 6.721, 6.7], [4.575, 2.756, 18.071], [8.94, 5.704, 7.979], [10.147, 10.12, 5.664], [1.861, 5.05, 11.284], [7.987, 1.631, 8.495], [7.657, 6.452, 5.729], [0.04, 3.918, 9.136], [5.44, 9.821, 7.626], [5.764, 9.775, 6.019], [8.961, 4.293, 8.776], [9.709, 6.478, 16.632], [6.941, 0.62, 13.171], [0.671, 1.412, 9.322], [3.611, 1.467, 6.1], [2.461, 5.691, 5.587], [5.832, 7.005, 14.624], [8.666, 0.412, 7.698], [9.055, 1.34, 11.478], [1.766, 6.825, 7.834], [1.016, 10.297, 9.304], [6.324, 6.992, 7.773], [8.124, 4.266, 10.151], [5.121, 2.845, 13.751], [6.371, 1.542, 8.568], [6.106, 6.777, 6.168], [0.226, 5.475, 14.308], [8.414, 3.063, 7.846], [5.112, 5.533, 5.764], [2.26, 10.268, 10.302], [1.471, 6.856, 6.225], [6.252, 8.482, 10.027], [10.419, 9.263, 9.958], [4.819, 0.511, 5.424], [5.591, 3.806, 12.593], [8.879, 8.308, 7.104], [5.496, 1.299, 13.408], [3.632, 4.993, 7.811], [3.628, 3.132, 5.778], [2.574, 5.461, 12.717], [10.096, 2.591, 11.366], [10.272, 9.045, 11.556], [4.321, 9.009, 11.924], [1.202, 9.896, 6.17], [1.726, 8.403, 5.691], [8.21, 7.223, 12.994], [1.096, 9.805, 7.775], [4.09, 7.516, 8.854], [7.354, 10.024, 5.692], [9.845, 0.054, 12.063], [1.997, 3.433, 10.831], [0.662, 2.817, 10.111], [10.402, 6.494, 5.958], [4.246, 9.328, 22.859], [9.502, 9.323, 22.872], [5.392, 0.575, 23.293], [3.221, 9.199, 19.174], [2.222, 3.968, 19.555], [0.466, 2.323, 21.475], [9.575, 4.393, 18.774], [5.718, 5.827, 21.474], [5.388, 4.078, 23.289], [4.271, 7.521, 19.54], [4.242, 5.824, 22.859], [8.248, 2.323, 21.288], [5.842, 0.965, 17.949], [1.583, 0.575, 21.757], [7.258, 4.068, 19.74], [0.514, 7.676, 17.779], [8.896, 4.027, 15.771], [8.272, 5.829, 19.209], [0.469, 9.325, 21.476], [8.244, 5.827, 21.288], [4.327, 0.456, 19.264], [1.4, 5.89, 17.768], [2.008, 3.868, 16.104], [1.578, 7.574, 21.753], [7.081, 4.24, 16.262], [3.044, 2.12, 19.167], [6.971, 7.646, 19.518], [2.952, 0.58, 23.232], [0.469, 0.524, 17.932], [0.145, 7.569, 23.287], [2.91, 5.855, 19.069], [5.388, 7.575, 23.29], [5.626, 3.136, 15.29], [7.06, 0.666, 19.653], [8.206, 0.575, 23.25], [5.554, 7.294, 17.924], [4.243, 2.324, 22.861], [4.331, 5.759, 17.706], [2.991, 5.821, 21.27], [9.551, 0.546, 19.364], [1.58, 4.073, 21.754], [2.997, 9.336, 21.272], [9.66, 9.454, 17.243], [5.723, 9.328, 21.48], [8.566, 2.516, 19.112], [4.718, 0.807, 16.249], [2.949, 4.076, 23.228], [9.5, 2.321, 22.871], [0.463, 5.822, 21.471], [9.493, 7.606, 19.114], [8.203, 7.576, 23.245], [6.834, 4.076, 21.77], [0.145, 4.072, 23.289], [2.326, 1.403, 17.255], [2.996, 2.323, 21.271], [10.183, 2.302, 17.632], [2.949, 7.577, 23.222], [1.714, 0.542, 19.619], [8.328, 9.42, 19.123], [6.332, 7.888, 15.931], [9.498, 5.821, 22.87], [1.792, 9.335, 17.567], [8.202, 4.074, 23.244], [8.252, 9.333, 21.289], [1.922, 4.101, 14.152], [0.15, 0.572, 23.292], [1.734, 7.656, 19.564], [6.838, 0.576, 21.774], [7.056, 9.76, 17.559], [5.722, 2.325, 21.481], [6.833, 7.576, 21.771], [4.235, 7.106, 14.488], [2.812, 9.608, 14.217], [0.294, 5.245, 11.575], [6.671, 7.635, 13.325], [9.71, 4.215, 12.796], [9.018, 7.587, 14.423], [3.503, 2.804, 14.062], [3.282, 9.988, 16.108], [7.267, 2.419, 17.574], [1.083, 7.676, 15.381], [0.067, 4.241, 16.958], [6.703, 4.849, 11.344], [7.056, 5.769, 17.624], [7.942, 9.141, 15.842], [4.319, 8.885, 17.436], [7.556, 10.414, 14.474], [3.719, 2.661, 16.245], [2.748, 10.091, 12.148], [6.432, 5.552, 14.908], [0.52, 2.982, 13.668], [2.479, 7.659, 13.808]]}, "run_times": ["melt and quench of 2 cells with the learned potential PET-MAD, 64 runs (164 atoms): 3,988 to 5,623 s each on 4 vCPUs (AMD EPYC).", "r²SCAN relaxation, 127 runs (164 atoms): 100 to 1,087 s each on 16 vCPUs (AMD EPYC, Intel Xeon).", "HSE06 single point, 4 runs (164 atoms): 388 to 533 s each on 16 vCPUs (AMD EPYC)."]}